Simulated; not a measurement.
{"series": "Guests put into the same voids of amorphous Ta₄N₅, in which only the guest changes", "guest": "Be", "host": "amorphous Ta₄N₅", "what": "One extra Be atom, put in turn into each cell's roomiest void and the roomiest that lies 4.5 Å or more from that, and the lowest way that was found out of the place in which it comes to rest. That can be the site of a host atom, which it has pushed away. These are single hops, often uphill or with neighbours moving too, and not a path across the film.", "method": "Plane-wave PAW DFT in our DFT code, in neutral cells at the host's own lattice, with a Gaussian smearing of 0.1 eV and no vibrational terms. r²SCAN relaxed the atoms to about 0.025 eV/Å, and ran climbing-image elastic bands to 0.06, at the one k-point (¼, ¼, ¼) and without the program's default test that a top has only one unstable direction. Its energies are single points with a search for lower electronic states, on a shifted 2×2×2 mesh, with a smooth cutoff centred on 510 eV, and are extrapolated to no smearing. PBEsol and RPBE have the same structures, scaled to the host's volume in that functional, with no relaxation or search of their own, so a very low barrier can come out negative. They start from r²SCAN's state, or for a foreign guest from V to Ni afresh, with a moment on it.", "search": "The learned potential PET-MAD-S 1.6 let the guest fall, up to six times, to any lower state that it found within 2 Å or behind a barrier under 0.3 eV. It then pulled it in up to 16 directions until it rested in a well 2 Å or more away, and relaxed up to six of those paths. r²SCAN ran up to four of the lowest. From r²SCAN's start, another learned potential then made bands to up to 32 points around the guest, and r²SCAN ran up to three of the lowest. Where r²SCAN met a lower start, both searches proposed again from there, for up to six rounds in all. r²SCAN's lowest band from the last start that moves the guest 1.8 Å or more is given, with any that ends in a well preferred.", "definitions": "The solution energy is the cell's with the guest, less the host's and that of an atom of the guest's element. Where the host relaxed to a lower state once the guest was taken out, that state is the reference (host_settled_by_eV). The barrier is the path's top over its start, and the top over the element is the sum of those two. Any settling of the glass along the path counts in its top and end. Where the guest's resting place includes the chief moves of a still lower state, which the same cell reached once a guest was taken out in another run, that one is the reference (host_settled_in_another_run_by_eV). An element's reference is its crystal, relaxed in each functional: hexagonal close-packed Be. A rate is (kT/h) exp(−barrier/kT), with that prefactor assumed, for a guest that is already at the start. It ignores the hop back, and so is no rate of diffusion. Neighbours lie within 0.45 Å of the sum of the two covalent radii. Charges and volumes are Bader's, and are null where the program warned of unstable basins at or beside the guest, and for Be, whose charges proved erratic. Moments are Hirshfeld's, and in a host that is otherwise no magnet a small one on the cell alone may be an artefact. atoms_near lists those within 3.6 Å of the guest, by their x, y and z from it in Å. band is at the one k-point, and gives each image's distance of the guest from its start in Å, and its energy in eV. Of the other bands, an unfinished one was usually stopped as too high, so its top is no saddle, and one to no well ends under 0.05 eV below its top. band's_warnings are the program's own codes. estimated_change_at_a_relaxed_volume_eV comes from the pressures and the bulk modulus, and isn't included in any value.", "lab_check": "This missed its check. It rests on three loose measurements of Cu's activation energy, with a mark of 25% on average. The last probably includes the energy of solution, and our mean top over the element is 58% under it. We found no value that we could use for amorphous Ta–N, Ta–Si–N, Ti–Si–N, W–N or a carbide. In 32 scored cases in metallic glasses the same barrier was on average 53% off, and too low in all. So these single hops' barriers and rates shouldn't be taken for those of long-range diffusion. No solution energy was checked.", "known_errors": "Sites differ, so in nitrides and carbides a case's mean solution energy has a standard error of about 0.24 eV (34% of its typical size), and its mean barrier one of 0.23 eV (18%). In other hosts those are 0.16 eV (26%) and 0.18 eV (16%). A missed path leaves a barrier too high, and a missed site leaves a solution energy too high and usually its barrier too low. A settling of the glass that no run exposed counts as binding, and leaves a solution energy too low. The later rounds of the search lowered the first round's top by over 0.1 eV in 161 of 791 voids. In 5% of hops the motion across the top is chiefly the host's, so the barrier of the guest's own step may differ. In 15 cases, a search twice as hard from another seed moved 90 solution energies by a mean of 0.24 eV (31% of their mean size): 22 down and 14 up by over 0.1 eV, and at worst by 2.0. It moved 88 barriers by a mean of 0.29 eV (22% of their mean size): 22 down and 24 up by over 0.1 eV, and at worst by 2.5. It moved those 15 cases' mean barriers by a mean of 0.16 eV (12% of their mean size). Going from the one k-point to the mesh moved 1309 barriers of voids and vacancies by a mean of 0.05 eV (5% of their mean size), and a 3×3×3 mesh then moved 16 voids' barriers by a mean of 0.02 eV (1% of their mean size). VASP's r²SCAN, on the same structures, differed from 23 barriers by a mean of 0.005 eV (0.5% of their mean size). The test of a top's order left 13 voids' barriers unchanged, 12 of them in metallic glasses. Three more, in trial cells of nitrides, gave no comparison, as the repeat found a lower start. No larger cell was tried.", "the_host": {"cells": "3 periodic cells with no surface, chosen from four or five for a low energy and no strong Bragg peak, though so small a cell can be partly ordered or demixed. Learned potentials quenched them from the melt (NEP89, under 1 GPa, at about 600 K/ps), with springs to keep hot anions from pairing. The learned PET-MAD-S 1.6 annealed each briefly and kept whichever of 330 or more local disturbances, swaps of unlike atoms among them, lowered it, and r²SCAN relaxed it to about zero stress. Such a glass can still settle further, and a deposited film can be more porous, less pure or crystalline.", "atoms_in_a_cell": {"N": 65, "Ta": 52}, "in_r²SCAN_without_spin": {"density_g_cm3": 12.26, "one_cell's_rough_bulk_modulus_GPa": 240, "states_at_the_Fermi_level_per_eV_and_atom": 0.22, "mean_Bader_charges_e": {"N": -1.66, "Ta": 2.08}}}, "over_the_voids": {"solution_energy_eV": {"count": 6, "mean": {"r²SCAN": -0.32, "PBEsol": -0.6, "RPBE": -0.24}, "r²SCAN's_range": [-0.87, 0.48], "r²SCAN's_standard_error": 0.23, "methods'_agreement_beyond_0.05_eV": {"on_each_member's_sign": {"agree": 4, "disagree": 2}, "on_each_pair's_order": {"agree": 12, "disagree": 3}}}, "barrier_eV": {"count": 6, "mean": {"RPBE": 1.03}, "r²SCAN's_range": [0.59], "r²SCAN's_standard_error": 0.14, "methods'_agreement_beyond_0.05_eV": {"on_each_member's_sign": {"agree": 6, "disagree": 0}, "on_each_pair's_order": {"agree": 12, "disagree": 2, "too_close_to_tell": 1}}}, "top_over_the_element_eV": {"count": 6, "mean": {"r²SCAN": 0.73, "PBEsol": 0.44, "RPBE": 0.79}, "r²SCAN's_range": [0.4, 1.67], "r²SCAN's_standard_error": 0.2, "methods'_agreement_beyond_0.05_eV": {"on_each_member's_sign": {"agree": 6, "disagree": 0}, "on_each_pair's_order": {"agree": 12, "disagree": 0, "too_close_to_tell": 3}}}}, "voids": [{"cell": 1, "solution_energy_eV": {"r²SCAN": 0.22, "PBEsol": -0.17, "RPBE": 0.24}, "barrier_eV": {"r²SCAN": 0.59, "PBEsol": 0.72, "RPBE": 0.67}, "top_over_the_element_eV": {"r²SCAN": 0.82, "PBEsol": 0.55, "RPBE": 0.9}, "end_over_start_eV": {"r²SCAN": -0.66, "PBEsol": -0.62, "RPBE": -0.55}, "log10_of_the_hop's_rate_per_s": {"100 °C": {"r²SCAN": 4.9, "PBEsol": 3.1, "RPBE": 3.9, "spread": 1.8}, "400 °C": {"r²SCAN": 8.7, "PBEsol": 7.7, "RPBE": 8.1, "spread": 1.0}}, "in_r²SCAN": {"start's_distance_from_the_void_Å": 0.7, "at_the_start": {"neighbours": {"N": {"count": 3, "shortest_Å": 1.66, "mean_Å": 1.71}, "Ta": {"count": 5, "shortest_Å": 2.5, "mean_Å": 2.65}}, "charge_e": null, "moment_μB": 0.0}, "host_atoms_displaced_over_1_Å_at_the_start": {}, "rise_in_the_cell's_pressure_on_insertion_GPa": 0.41, "estimated_change_at_a_relaxed_volume_eV": {"solution_energy": 0.0, "barrier": 0.0}, "at_the_top": {"neighbours": {"N": {"count": 2, "shortest_Å": 1.58, "mean_Å": 1.67}, "Ta": {"count": 4, "shortest_Å": 2.6, "mean_Å": 2.7}}, "charge_e": null, "moment_μB": 0.0, "atoms_near": "N -1.42 0.04 0.69; N 1.10 0.97 0.97; N -0.72 -0.80 -1.92; Ta -0.65 0.94 2.34; Ta 2.56 0.33 -0.36; Ta -2.28 -1.40 -0.52; Ta 0.44 -2.50 -1.34; N -1.26 2.73 -0.12; N 0.20 -0.87 2.94; N 2.09 -0.45 -2.27; N 0.60 -3.08 0.64; N 1.91 2.30 -1.28; Ta 2.13 -0.16 2.51; Ta 0.63 3.24 0.21; Ta -2.92 1.72 0.24; N -0.47 1.97 -2.88; Ta 0.54 0.26 -3.48; Ta -2.18 0.78 -2.72; N -3.37 0.32 -1.17"}, "moving_most_across_the_top": "the guest", "at_the_end": {"neighbours": {"N": {"count": 4, "shortest_Å": 1.71, "mean_Å": 1.8}, "Ta": {"count": 4, "shortest_Å": 2.48, "mean_Å": 2.67}}, "charge_e": null, "moment_μB": 0.0}, "jump_Å": 3.51, "neighbours_left_behind": 6, "other_atoms_that_moved_over_1_Å": [], "band": [[0.0, 0.0], [0.7, 0.27], [0.9, 0.26], [1.0, 0.32], [1.7, 0.52], [2.2, 0.25], [2.7, 0.2], [3.2, -0.06], [3.5, -0.63]], "other_bands'_tops_eV": ["0.58", "0.66 (unfinished)", "1.12 (unfinished)", "1.33 (unfinished)", "1.08 (unfinished)"], "moved_with_spin": false, "rise_in_the_cell's_pressure_from_start_to_top_GPa": -0.32}}, {"cell": 1, "solution_energy_eV": {"r²SCAN": -0.87, "PBEsol": -0.91, "RPBE": -0.71}, "barrier_eV": {"r²SCAN": 1.26, "PBEsol": 1.16, "RPBE": 1.31}, "top_over_the_element_eV": {"r²SCAN": 0.4, "PBEsol": 0.25, "RPBE": 0.6}, "end_over_start_eV": {"r²SCAN": 0.42, "PBEsol": 0.29, "RPBE": 0.44}, "log10_of_the_hop's_rate_per_s": {"100 °C": {"r²SCAN": -4.2, "PBEsol": -2.8, "RPBE": -4.9, "spread": 2.1}, "400 °C": {"r²SCAN": 3.7, "PBEsol": 4.4, "RPBE": 3.3, "spread": 1.1}}, "host_settled_by_eV": {"r²SCAN": 0.03}, "in_r²SCAN": {"start's_distance_from_the_void_Å": 1.5, "at_the_start": {"neighbours": {"N": {"count": 3, "shortest_Å": 1.63, "mean_Å": 1.68}, "Ta": {"count": 5, "shortest_Å": 2.48, "mean_Å": 2.71}}, "charge_e": null, "moment_μB": 0.0}, "host_atoms_displaced_over_1_Å_at_the_start": {}, "rise_in_the_cell's_pressure_on_insertion_GPa": 0.89, "estimated_change_at_a_relaxed_volume_eV": {"solution_energy": -0.02, "barrier": 0.03}, "at_the_top": {"neighbours": {"N": {"count": 3, "shortest_Å": 1.67, "mean_Å": 1.79}, "Ta": {"count": 3, "shortest_Å": 2.63, "mean_Å": 2.73}}, "charge_e": null, "moment_μB": 0.0}, "moving_most_across_the_top": "the guest", "at_the_end": {"neighbours": {"N": {"count": 3, "shortest_Å": 1.62, "mean_Å": 1.63}, "Ta": {"count": 4, "shortest_Å": 2.44, "mean_Å": 2.7}}, "charge_e": null, "moment_μB": 0.0}, "jump_Å": 2.34, "neighbours_left_behind": 6, "other_atoms_that_moved_over_1_Å": [], "band": [[0.0, 0.0], [0.1, 0.07], [0.7, 0.82], [1.1, 0.94], [1.3], [2.0, 0.71], [2.3, 0.38]], "band's_warnings": ["neb_end_point"], "other_bands'_tops_eV": ["1.13", "1.72 (unfinished)", "2.01 (unfinished)", "2.13 (unfinished)"], "moved_with_spin": false, "rise_in_the_cell's_pressure_from_start_to_top_GPa": -0.94}}, {"cell": 2, "solution_energy_eV": {"r²SCAN": -0.4, "PBEsol": -0.73, "RPBE": -0.24}, "barrier_eV": {"r²SCAN": 0.8, "PBEsol": 0.96, "RPBE": 0.74}, "top_over_the_element_eV": {"r²SCAN": 0.4, "PBEsol": 0.23, "RPBE": 0.49}, "end_over_start_eV": {"r²SCAN": 0.62, "PBEsol": 0.74, "RPBE": 0.42}, "log10_of_the_hop's_rate_per_s": {"100 °C": {"r²SCAN": 2.1, "PBEsol": -0.1, "RPBE": 2.9, "spread": 3.0}, "400 °C": {"r²SCAN": 7.1, "PBEsol": 5.9, "RPBE": 7.6, "spread": 1.7}}, "host_settled_in_another_run_by_eV": {"r²SCAN": 0.79}, "in_r²SCAN": {"start's_distance_from_the_void_Å": 1.4, "at_the_start": {"neighbours": {"N": {"count": 3, "shortest_Å": 1.63, "mean_Å": 1.65}, "Ta": {"count": 3, "shortest_Å": 2.47, "mean_Å": 2.57}}, "charge_e": null, "moment_μB": 0.0, "atoms_near": "N 0.66 -0.49 -1.40; N -0.86 1.39 0.10; N -0.83 -1.22 0.79; Ta -0.89 1.03 -2.06; Ta 0.99 -2.39 0.16; Ta -2.47 0.12 0.96; N -2.19 -0.93 -1.90; Ta 0.26 3.02 0.98; Ta -0.50 -1.28 2.92; N 1.19 -2.18 2.21; N 2.10 2.07 1.56; N -0.32 -3.05 -1.38; Ta 3.32 -0.56 -0.65; Ta -0.61 -1.67 -2.95; Ta -2.22 -2.65 -0.15; N -0.10 0.64 3.45; N 2.84 1.19 -1.68; Ta 1.79 0.06 -3.11"}, "host_atoms_displaced_over_1_Å_at_the_start": {"Ta": 1}, "rise_in_the_cell's_pressure_on_insertion_GPa": 0.4, "estimated_change_at_a_relaxed_volume_eV": {"solution_energy": 0.0, "barrier": 0.0}, "at_the_top": {"neighbours": {"N": {"count": 1, "shortest_Å": 1.6, "mean_Å": 1.6}, "Ta": {"count": 6, "shortest_Å": 2.34, "mean_Å": 2.81}}, "charge_e": null, "moment_μB": 0.0, "atoms_near": "N 0.01 1.41 0.76; N -0.80 -0.82 -1.88; Ta 1.46 -1.03 -1.52; Ta 1.36 2.04 -1.10; Ta -0.24 0.87 2.72; Ta -0.96 -2.70 -0.65; Ta 1.37 -2.11 1.55; N 1.14 0.82 -2.69; N -0.74 -2.62 1.40; N -2.86 1.02 -0.57; Ta -1.70 2.59 0.22; N 2.74 -1.59 0.00; N 1.09 -0.54 2.94; N -0.60 2.91 -1.48; N -2.83 -1.85 0.08; N -2.13 0.19 2.71; N 2.74 2.15 0.46; Ta -2.49 0.43 -2.53"}, "moving_most_across_the_top": "the guest", "at_the_end": {"neighbours": {"N": {"count": 2, "shortest_Å": 1.62, "mean_Å": 1.66}, "Ta": {"count": 4, "shortest_Å": 2.5, "mean_Å": 2.57}}, "charge_e": null, "moment_μB": 0.0}, "jump_Å": 3.36, "neighbours_left_behind": 6, "other_atoms_that_moved_over_1_Å": [], "band": [[0.0, 0.0], [0.2, 0.12], [0.5, 0.37], [1.0, 0.14], [1.6, 0.55], [2.1, 0.75], [2.8, 0.52], [3.4, 0.37], [3.5, 0.28], [3.5, 0.32], [3.4, 0.58]], "band's_warnings": ["neb_end_point"], "other_bands'_tops_eV": ["0.75", "0.75", "1.21 (unfinished)", "1.38 (unfinished)", "1.64 (unfinished)"], "moved_with_spin": false, "rise_in_the_cell's_pressure_from_start_to_top_GPa": -0.1}}, {"cell": 2, "solution_energy_eV": {"r²SCAN": 0.48, "PBEsol": -0.32, "RPBE": 0.43}, "barrier_eV": {"r²SCAN": 1.19, "PBEsol": 1.33, "RPBE": 1.02}, "top_over_the_element_eV": {"r²SCAN": 1.67, "PBEsol": 1.01, "RPBE": 1.45}, "end_over_start_eV": {"r²SCAN": 0.83, "PBEsol": 1.03, "RPBE": 0.65}, "log10_of_the_hop's_rate_per_s": {"100 °C": {"r²SCAN": -3.2, "PBEsol": -5.1, "RPBE": -0.9, "spread": 4.2}, "400 °C": {"r²SCAN": 4.2, "PBEsol": 3.2, "RPBE": 5.5, "spread": 2.3}}, "host_settled_in_another_run_by_eV": {"r²SCAN": 0.79}, "in_r²SCAN": {"start's_distance_from_the_void_Å": 1.3, "at_the_start": {"neighbours": {"N": {"count": 3, "shortest_Å": 1.65, "mean_Å": 1.73}, "Ta": {"count": 5, "shortest_Å": 2.35, "mean_Å": 2.67}}, "charge_e": null, "moment_μB": 0.0}, "host_atoms_displaced_over_1_Å_at_the_start": {"Ta": 1}, "rise_in_the_cell's_pressure_on_insertion_GPa": -0.27, "estimated_change_at_a_relaxed_volume_eV": {"solution_energy": -0.01, "barrier": 0.01}, "at_the_top": {"neighbours": {"N": {"count": 2, "shortest_Å": 1.68, "mean_Å": 1.87}, "Ta": {"count": 5, "shortest_Å": 2.29, "mean_Å": 2.48}}, "charge_e": null, "moment_μB": 0.0, "atoms_near": "N 1.46 -0.27 -0.78; N -0.53 -1.88 -0.64; N 0.71 1.83 0.90; Ta -0.17 -0.46 -2.23; Ta 1.02 -2.00 0.74; Ta -0.04 0.43 2.34; Ta -0.91 2.32 -0.29; N -0.93 -1.44 2.16; Ta 2.31 1.61 -0.47; N 0.07 1.92 -2.14; N 1.63 -0.77 2.31; N -3.34 -0.33 -0.23; N -2.18 -0.76 -2.62; Ta -2.64 -2.16 -0.81; Ta -2.94 -0.60 1.81"}, "moving_most_across_the_top": "the guest", "at_the_end": {"neighbours": {"N": {"count": 2, "shortest_Å": 1.59, "mean_Å": 1.63}, "Ta": {"count": 5, "shortest_Å": 2.33, "mean_Å": 2.43}}, "charge_e": null, "moment_μB": 0.0}, "jump_Å": 2.41, "neighbours_left_behind": 6, "other_atoms_that_moved_over_1_Å": [], "band": [[0.0, 0.0], [0.7, 0.04], [0.8, 0.18], [0.9, 0.11], [1.2, 0.37], [1.5, 0.47], [1.6, 0.88], [2.0], [2.4, 0.7]], "other_bands'_tops_eV": ["1.05", "1.16", "1.18", "1.35 (unfinished)", "1.54 (unfinished)"], "moved_with_spin": false, "rise_in_the_cell's_pressure_from_start_to_top_GPa": 1.03}}, {"cell": 3, "solution_energy_eV": {"r²SCAN": -0.81, "PBEsol": -0.92, "RPBE": -0.79}, "end_over_start_eV": {"PBEsol": 0.88, "RPBE": 1.21}, "log10_of_the_hop's_rate_per_s": {"100 °C": {"r²SCAN": -7.5, "PBEsol": -4.9, "RPBE": -8.3, "spread": 3.4}, "400 °C": {"r²SCAN": 1.8, "PBEsol": 3.3, "RPBE": 1.4, "spread": 1.9}}, "in_r²SCAN": {"start's_distance_from_the_void_Å": 0.9, "at_the_start": {"neighbours": {"N": {"count": 3, "shortest_Å": 1.58, "mean_Å": 1.62}, "Ta": {"count": 4, "shortest_Å": 2.61, "mean_Å": 2.74}}, "charge_e": null, "moment_μB": 0.0, "atoms_near": "N 0.34 -1.11 1.07; N -1.19 1.12 -0.21; N 0.38 -0.52 -1.52; Ta 0.07 2.00 -1.68; Ta 0.87 -2.40 -0.63; Ta -2.02 -0.22 -1.75; N 1.78 2.04 -0.47; Ta -0.23 -0.64 2.96; Ta -2.09 2.11 1.22; N -3.02 -1.17 -0.08; N -1.99 0.54 2.64; N 0.66 1.21 3.07; Ta 2.07 -1.93 2.01; Ta 1.62 -0.46 -3.08; N -1.25 1.18 -3.14"}, "host_atoms_displaced_over_1_Å_at_the_start": {}, "rise_in_the_cell's_pressure_on_insertion_GPa": 1.18, "estimated_change_at_a_relaxed_volume_eV": {"solution_energy": -0.02, "barrier": 0.02}, "at_the_top": {"neighbours": {"N": {"count": 3, "shortest_Å": 1.7, "mean_Å": 1.78}, "Ta": {"count": 4, "shortest_Å": 2.53, "mean_Å": 2.81}}, "charge_e": null, "moment_μB": 0.0}, "moving_most_across_the_top": "N, 2.4 Å from the guest", "at_the_end": {"neighbours": {"N": {"count": 3, "shortest_Å": 1.67, "mean_Å": 1.75}, "Ta": {"count": 4, "shortest_Å": 2.46, "mean_Å": 2.81}}, "charge_e": null, "moment_μB": 0.0}, "jump_Å": 2.05, "neighbours_left_behind": 6, "other_atoms_that_moved_over_1_Å": [], "band": [[0.0, 0.0], [0.6, 0.53], [1.2, 0.8], [1.6, 1.16], [1.8, 1.03], [1.9, 1.48], [2.0, 1.2], [2.0, 1.01]], "other_bands'_tops_eV": ["1.48", "1.60 (to no well)", "2.01 (unfinished)", "2.30 (unfinished)", "2.51 (unfinished)"], "proposed_paths_that_gave_no_band": 1, "moved_with_spin": false, "rise_in_the_cell's_pressure_from_start_to_top_GPa": -1.5}}, {"cell": 3, "solution_energy_eV": {"r²SCAN": -0.55, "PBEsol": -0.57, "RPBE": -0.34}, "barrier_eV": {"r²SCAN": 0.97, "PBEsol": 0.78, "RPBE": 0.88}, "top_over_the_element_eV": {"r²SCAN": 0.43, "PBEsol": 0.21, "RPBE": 0.54}, "end_over_start_eV": {"r²SCAN": -0.5, "RPBE": -0.5}, "log10_of_the_hop's_rate_per_s": {"100 °C": {"r²SCAN": -0.2, "PBEsol": 2.4, "RPBE": 1.0, "spread": 2.6}, "400 °C": {"r²SCAN": 5.9, "PBEsol": 7.3, "RPBE": 6.5, "spread": 1.4}}, "in_r²SCAN": {"start's_distance_from_the_void_Å": 1.4, "at_the_start": {"neighbours": {"N": {"count": 3, "shortest_Å": 1.59, "mean_Å": 1.61}, "Ta": {"count": 4, "shortest_Å": 2.5, "mean_Å": 2.67}}, "charge_e": null, "moment_μB": 0.0, "atoms_near": "N 1.02 -0.24 -1.19; N -1.39 -0.81 -0.06; N -0.21 1.34 0.89; Ta 0.12 2.29 -0.99; Ta 0.09 -2.19 -1.36; Ta -1.93 0.24 1.78; N -0.79 1.27 -2.41; Ta -2.26 -0.33 -1.91; Ta 1.72 1.94 1.80; N 1.96 2.51 -0.14; N -0.39 -3.24 0.31; Ta 0.14 -0.14 -3.49; N 1.99 -2.13 1.94; N -2.97 1.67 1.00; Ta 2.78 -0.76 -2.07; N 3.23 0.56 1.42; Ta -2.38 -2.69 0.15"}, "host_atoms_displaced_over_1_Å_at_the_start": {}, "rise_in_the_cell's_pressure_on_insertion_GPa": 0.59, "estimated_change_at_a_relaxed_volume_eV": {"solution_energy": -0.01, "barrier": 0.01}, "at_the_top": {"neighbours": {"N": {"count": 3, "shortest_Å": 1.71, "mean_Å": 1.78}, "Ta": {"count": 5, "shortest_Å": 2.47, "mean_Å": 2.86}}, "charge_e": null, "moment_μB": 0.0}, "moving_most_across_the_top": "the guest", "at_the_end": {"neighbours": {"N": {"count": 3, "shortest_Å": 1.63, "mean_Å": 1.67}, "Ta": {"count": 3, "shortest_Å": 2.51, "mean_Å": 2.61}}, "charge_e": null, "moment_μB": 0.0}, "jump_Å": 3.05, "neighbours_left_behind": 7, "other_atoms_that_moved_over_1_Å": [], "band": [[0.0, 0.0], [0.5, 0.5], [0.9, 0.72], [1.4, 1.06], [2.0, 0.84], [2.1, 0.31], [2.6, 0.24], [2.9, 0.11], [3.0, -0.24], [3.0, -0.51]], "other_bands'_tops_eV": ["1.06", "1.50", "1.52", "1.54 (unfinished)", "1.56 (unfinished)"], "moved_with_spin": false, "rise_in_the_cell's_pressure_from_start_to_top_GPa": -0.72}}], "run_times": ["a search for paths on the learned potential PET-MAD-S 1.6 (118 atoms): 6,415 s on 16 vCPUs (AMD EPYC).", "r²SCAN relaxations and elastic bands in our DFT code, for a guest in a void, 21 runs (118 atoms): 58 to 221 s each on one H100.", "searches for saddles and their ends with a learned potential, and not DFT, 11 runs (118 atoms): 83 to 226 s each on one shared H100.", "a search for paths on the learned potential PET-MAD-S 1.6, 4 runs (118 atoms): 1,672 to 2,974 s each on 4 vCPUs (AMD EPYC).", "searches for lower electronic states, and single points in r²SCAN, PBEsol and RPBE, in our DFT code, 11 runs (117 to 118 atoms): 41 to 142 s each on one H100.", "r²SCAN relaxation of an element's crystal in our DFT code (2 atoms): 7 s on 8 vCPUs (AMD EPYC).", "PBEsol relaxation of an element's crystal in our DFT code (2 atoms): 6 s on 8 vCPUs (AMD EPYC).", "RPBE relaxation of an element's crystal in our DFT code (2 atoms): 6 s on 8 vCPUs (AMD EPYC).", "searches for lower electronic states, and single points in r²SCAN, PBEsol and RPBE, in our DFT code (117 atoms): 42 s on one H200."]}